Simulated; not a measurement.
{"property": "energy of a planar fault", "host": "Zr", "host_structure": "hcp", "fault": "inclusion of four cubically stacked layers on (0 0 0 1)", "series": ["The inclusion of four cubically stacked layers on (0 0 0 1) in hcp crystals", "Planar faults in hcp Zr"], "definition": "The energy is the excess over the perfect crystal, for each unit of the fault's area. The energy is the whole inclusion's, with both its faces.", "method": "r²SCAN, with plane waves and PAW, in a periodic cell of 12 atoms with no vacuum, and one fault in its 31 Å. The stacking defines the structure, so none was searched for. The atoms and the cell relaxed along the normal, keeping the threefold symmetry. The plane waves faded out smoothly about a cutoff of 300 eV, with Gaussian smearing of 0.2 eV, and energies are taken to zero width. It was relaxed on 19×19×2 (generalised) k-points, and its energy is on 34×34×4 (generalised). The DFT code's search for lower electronic states ran on each final structure, and included magnetic ones. PBEsol, RPBE and LDA repeated it as single points on r²SCAN's structures, at 300, 300 and 300 eV. The structures were scaled by 0.986 for PBEsol, 1.007 for RPBE and 0.976 for LDA, which brings the pure host to that functional's own volume. There is no spin–orbit coupling, and no vibration or temperature. Neighbours are listed out to 3.89 Å, or to 1.22 times the nearest one's distance if that is more.", "known_errors": "Against measured intrinsic faults in eight fcc metals, three of them from compilations, the median error was 7% (11 mJ/m²) in r²SCAN, 9% in PBEsol and 21% in RPBE. Other stackings weren't checked, nor any hcp metal but Co. Cells half as long again moved 14 faults' energies by 1.2 mJ/m² (0.5%) on average, and at most by 9 (2.5%). A metal's expansion is an estimate, corrected by the finer mesh's stress and a guessed stiffness, and can differ by 0.05 Å from its relaxed structure's.", "fault_energy_mJ_per_m2": {"r2SCAN": 483, "PBEsol": 337, "RPBE": 382, "LDA": 294}, "agreement": "The methods agree on the sign. They span 189, or 51% of their mean size.", "at_the_fault_r2SCAN": {"energy_for_each_cell_of_the_plane_meV": 275.0, "area_of_that_cell_ang2": 9.12, "on_the_coarser_mesh_mJ_per_m2": 482, "expansion_along_the_normal_ang": 0.09, "before_relaxing_mJ_per_m2": 487, "layers_by_cubic_or_hexagonal_stacking": "hhhhcccchhhh", "nearest_inequivalent_atoms": [{"element": "Zr", "height_ang": -3.9, "stacking": "cubic", "neighbours_ang": "3 Zr at 3.192, 3 Zr at 3.200, 6 Zr at 3.245"}, {"element": "Zr", "height_ang": -1.3, "stacking": "cubic", "neighbours_ang": "3 Zr at 3.200, 3 Zr at 3.209, 6 Zr at 3.245"}]}, "perfect_crystal_r2SCAN": {"space_group": "P6_3/mmc (194)", "unstrained_cell_to_which_the_indices_refer": {"a_ang": 3.245, "b_ang": 3.245, "c_ang": 5.155, "alpha": 90.0, "beta": 90.0, "gamma": 120.0}, "bulk_modulus_at_fixed_shape_and_sites_GPa": 95, "atoms": [{"element": "Zr", "neighbours_ang": "6 Zr at 3.186, 6 Zr at 3.245"}]}, "structure_r2SCAN": {"space_group": "R-3m (166)", "cell_ang": [[3.245, 0.0, 0.0], [1.622, 2.81, 0.0], [-1.622, 0.937, 31.021]], "atoms_ang": ["Zr 0.000 0.000 -0.044", "Zr 3.245 1.873 2.534", "Zr 1.622 2.810 5.106", "Zr 3.245 1.873 7.695", "Zr 1.622 2.810 10.280", "Zr 1.622 0.937 12.874", "Zr 0.000 1.873 15.480", "Zr 1.622 2.810 18.074", "Zr 1.622 0.937 20.659", "Zr 1.622 2.810 23.247", "Zr 1.622 0.937 25.820", "Zr 1.622 2.810 28.398"]}, "run_times": ["r²SCAN relaxation of the perfect crystal, in the DFT code (2 atoms): 15 s on 8 vCPUs (AMD EPYC).", "r²SCAN relaxation of a fault, with single points of it and of the perfect crystal, in the DFT code (12 atoms): 894 s on 16 vCPUs (Intel Xeon).", "PBEsol search for the perfect crystal's volume, in the DFT code (2 atoms): 27 s on 8 vCPUs (Intel Xeon).", "PBEsol single points on r²SCAN's structures, in the DFT code (12 atoms): 131 s on 16 vCPUs (AMD EPYC 9755).", "RPBE search for the perfect crystal's volume, in the DFT code (2 atoms): 25 s on 8 vCPUs (Intel Xeon).", "RPBE single points on r²SCAN's structures, in the DFT code (12 atoms): 137 s on 16 vCPUs (Intel Xeon).", "LDA search for the perfect crystal's volume, in the DFT code (2 atoms): 25 s on 8 vCPUs (Intel Xeon).", "LDA single points on r²SCAN's structures, in the DFT code (12 atoms): 114 s on 16 vCPUs (Intel Xeon)."]}